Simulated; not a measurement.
{"formula": "Ba2Ir12Si7", "space_group": "P-6", "property": "relaxed structure and formation energy", "method": {"name": "r²SCAN", "program": "our DFT code", "known_error": "On alloys and other crystals with few anions or none in our tests, it missed measured formation enthalpies by 0.05 eV per atom and volumes by 1.5% on average. Its competing phases and elements may have used any of our builds. Put on one zero, their energies agreed within 0.13 meV per atom in nine of ten, but about one magnetic run in fifty ended in another state."}, "notes": ["A learned potential took the relaxation's first steps, and DFT finished it. No distortion of lower symmetry was looked for, except any that an order of spins or orbitals brings, so the crystal may be unstable against one.", "The values with spin–orbit coupling rest on a further run, with no atom moved. All the others leave it out. In our tests on six compounds, our DFT code and VASP differed by 0.01 eV per atom on average in the coupling's effect on the formation energy.", "The hull is built from a list of measured and predicted phases of these elements, in the same method. Most of those were relaxed by a learned potential and then loosely by DFT, which in a few left the potential's cell as it was.", "In our tests the cohesive energies of 22 transition metals missed by 0.4 eV per atom on average, and a compound carries its elements' errors in proportion.", "The states at the Fermi level are averaged over about 0.1 eV.", "A label such as Ba1 counts that element's sites, in the structure's order.", "The formation energy is relative to bcc Ba, fcc Ir and diamond Si.", "Our list of phases has no other structure of this formula, so none was compared."], "values": {"formation_energy_eV_per_atom": -0.627, "energy_above_hull_meV_per_atom": 72, "cohesive_energy_eV_per_atom": 6.45, "band_gap_eV": 0.0, "states_at_fermi_level_per_eV_per_atom": 0.42, "unenhanced_sommerfeld_coefficient_mJ_per_K2_per_mol_of_atoms": 1.0, "density_g_per_cm3": 14.0, "volume_Å3_per_atom": 15.69, "magnetic_order": "none", "formation_energy_with_spin_orbit_eV_per_atom": -0.603, "band_gap_with_spin_orbit_eV": 0.0, "states_at_fermi_level_with_spin_orbit_per_eV_per_atom": 0.45, "dimensions_of_bonding": 3, "is_polar": false, "nearest_neighbours_Å": {"Ir–Si": 2.28, "Ba–Si": 3.14}, "neighbours": {"Ba1": "6 Si at 3.18 Å and 12 Ir (6 at 3.23, 3 at 3.42 and 3 at 3.48 Å)", "Ba2": "6 Si at 3.14 Å and 9 Ir (6 at 3.19 and 3 at 3.40 Å)", "Ir1 and Ir3": "4 Si at 2.47 to 2.61 Å, 5 Ir at 2.76 to 2.97 Å and 3 Ba at 3.19 to 3.48 Å", "Ir2": "4 Si (1 at 2.28, 1 at 2.35 and 2 at 2.49 Å), 7 Ir at 2.76 to 2.92 Å and 1 Ba at 3.42 Å", "Ir4": "5 Si (1 at 2.37, 2 at 2.61 and 2 at 2.81 Å) and 7 Ir at 2.82 to 2.97 Å", "Si1": "9 Ir (3 at 2.28 and 6 at 2.81 Å)", "Si2 and Si3": "7 Ir at 2.35 to 2.61 Å and 2 Ba at 3.14 to 3.18 Å"}, "shortest_distances_of_other_pairs_Å": {"Si–Si": 3.52, "Ba–Ba": 3.91}, "lowest_mixture_of_other_formulas": [{"formula": "BaIr2Si2", "space_group": "P2_1/c", "share_of_atoms": 0.476, "formation_energy_eV_per_atom": -0.958, "structure_is_from": "the Materials Project"}, {"formula": "Ir3Si2", "space_group": "P-3m1", "share_of_atoms": 0.357, "formation_energy_eV_per_atom": -0.68, "structure_is_by_analogy": true}, {"formula": "Ir", "share_of_atoms": 0.167}], "energy_above_that_mixture_meV_per_atom": 72}, "structure": {"cell": {"a": 9.861, "c": 3.912}, "sites": [["Ba", "1a", 0, 0, 0], ["Ba", "1d", "1/3", "2/3", 0.5], ["Ir", "3j", 0.1023, 0.3924, 0], ["Ir", "3j", 0.4004, 0.2154, 0], ["Ir", "3k", 0.0507, 0.7689, 0.5], ["Ir", "3k", 0.5364, 0.0974, 0.5], ["Si", "1e", "2/3", "1/3", 0], ["Si", "3j", 0.0652, 0.6243, 0], ["Si", "3k", 0.2727, 0.0407, 0.5]], "relaxed_in": "r²SCAN", "before_relaxation": {"source": "a calculated one from the Alexandria database", "space_group": "P-6", "cell": {"a": 9.926, "c": 3.939}, "sites": [["Ba", "1a", 0, 0, 0], ["Ba", "1d", "1/3", "2/3", 0.5], ["Ir", "3j", 0.1016, 0.392, 0], ["Ir", "3j", 0.3995, 0.2158, 0], ["Ir", "3k", 0.0507, 0.7686, 0.5], ["Ir", "3k", 0.5374, 0.0999, 0.5], ["Si", "1e", "2/3", "1/3", 0], ["Si", "3j", 0.0663, 0.6239, 0], ["Si", "3k", 0.272, 0.0415, 0.5]]}}, "notes_on_the_results": {"notes": ["No lower state came from starting with parallel or opposed spins."]}, "run_times": {"relaxation_and_ground_state": ["The learned potential PET-MAD, first guess at the structure, which DFT may not use (21 atoms): 10 s on 4 vCPUs (AMD EPYC).", "Our DFT code, r²SCAN single point, 3 runs (21 atoms): from 38 s (160 k-points, light settings) to 70 s (54 k-points, spin-polarised) on 4 vCPUs (Intel Xeon), summing to 2.8 min.", "Our DFT code, r²SCAN single point, 9 runs: from 12 s (21 atoms, 325 k-points) to 3.9 min (42 atoms, 80 k-points, spin-polarised, light settings) on 16 vCPUs, summing to 12 min.", "Our DFT code, r²SCAN relaxation (21 atoms, 160 k-points, 7 steps): 34 s on 16 vCPUs (Intel Xeon).", "Our DFT code, r²SCAN single point with band energies (21 atoms, 160 k-points, bands at 113 k-points): 70 s on 16 vCPUs (Intel Xeon).", "Our DFT code, r²SCAN single point with density of states (21 atoms, 72 k-points, 576-point k-mesh for the density of states): 31 s on 16 vCPUs (Intel Xeon).", "Our DFT code, r²SCAN+SOC single point with density of states (21 atoms, 72 k-points, 576-point k-mesh for the density of states): 85 s on 16 vCPUs (Intel Xeon).", "Together these used 4.3 vCPU-hours."]}}